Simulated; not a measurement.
{"formula": "TaFe4Ni", "space_group": "F-43m", "property": "relaxed structure and formation energy", "method": {"name": "r²SCAN", "program": "dft", "known_error": "On magnetic metals in our tests, it missed measured formation enthalpies by 0.08 eV per atom and volumes by 2% on average. Its competing phases and elements may have used any of our builds. Put on one zero, their energies agreed within 0.13 meV per atom in nine of ten, but about one magnetic run in fifty ended in another state."}, "notes": ["A learned potential took the relaxation's first steps, and DFT finished it. No distortion of lower symmetry was looked for, except any that an order of spins or orbitals brings, so the crystal may be unstable against one.", "The values with spin–orbit coupling rest on a further run, with no atom moved and the spins started along c. All the others leave it out.", "The hull is built from a list of measured and predicted phases of these elements, in the same method. Most of those were relaxed by a learned potential and then loosely by DFT, which in a few left the potential's cell as it was.", "In our tests the cohesive energies of 22 transition metals missed by 0.4 eV per atom on average, and a compound carries its elements' errors in proportion.", "The states at the Fermi level are averaged over about 0.1 eV.", "The formation energy is relative to bcc Ta, ferromagnetic bcc Fe and ferromagnetic fcc Ni.", "Our list of phases has no other structure of this formula, so none was compared.", "r²SCAN puts the magnetic metals Cr, Fe and Co too low in energy beside many of their compounds, so one that has been made can seem unstable, most of all where that element is among its competing phases. In our tests, the formation energies of CoSb, Co₂P, Zr₂Co, HfCo₂, FeGe, FeSi and Cr₃Si lay about 0.1 to 0.2 eV per atom above measured ones, but those of Pt's alloys with Cr or Fe (CrPt₃, FePt, FePt₃ and Fe₃Pt) lay about as far below.", "r²SCAN can give a metal moments that are too large, or that the real one lacks, and can choose the wrong order."], "structure": {"cell": {"a": 6.695}, "sites": [["Ta", "4a", 0, 0, 0], ["Fe", "16e", 0.6255, 0.6255, 0.6255], ["Ni", "4c", 0.25, 0.25, 0.25]], "relaxed_in": "r²SCAN", "before_relaxation": {"source": "a calculated one from the Alexandria database", "space_group": "F-43m", "cell": {"a": 6.632}, "sites": [["Ta", "4a", 0, 0, 0], ["Fe", "16e", 0.624, 0.624, 0.624], ["Ni", "4c", 0.25, 0.25, 0.25]]}}, "values": {"formation_energy_eV_per_atom": 0.024, "energy_above_hull_meV_per_atom": 130, "cohesive_energy_eV_per_atom": 5.19, "band_gap_eV": 0.0, "states_at_fermi_level_per_eV_per_atom": 0.46, "unenhanced_sommerfeld_coefficient_mJ_per_K2_per_mol_of_atoms": 1.07, "density_g_per_cm3": 10.25, "volume_Å3_per_atom": 12.51, "magnetic_order": "ferrimagnetic", "kind_of_order_is_decided_in_this_method": true, "net_moment_μB_per_formula_unit": 9.04, "formation_energy_with_spin_orbit_eV_per_atom": 0.023, "band_gap_with_spin_orbit_eV": 0.0, "states_at_fermi_level_with_spin_orbit_per_eV_per_atom": 0.48, "dimensions_of_bonding": 3, "is_polar": false, "nearest_neighbours_Å": {"Fe–Fe": 2.36, "Ta–Fe": 2.77, "Fe–Ni": 2.78}, "neighbours": {"Ta": "12 Fe at 2.77 Å and 4 Ni at 2.90 Å", "Fe": "6 Fe (3 at 2.36 and 3 at 2.38 Å), 3 Ta at 2.77 Å and 3 Ni at 2.78 Å [icosahedron]", "Ni": "12 Fe at 2.78 Å and 4 Ta at 2.90 Å"}, "lowest_mixture_of_other_formulas": [{"formula": "Fe15Ni", "space_group": "Pm-3m", "share_of_atoms": 0.454, "formation_energy_eV_per_atom": -0.029, "structure_is_by_analogy": true}, {"formula": "TaFe2", "space_group": "P6_3/mmc", "share_of_atoms": 0.362, "formation_energy_eV_per_atom": -0.083, "structure_is_from": "the Materials Project"}, {"formula": "TaNi3", "space_group": "I4/mmm", "share_of_atoms": 0.184, "formation_energy_eV_per_atom": -0.341, "structure_is_from": "the Materials Project"}], "energy_above_that_mixture_meV_per_atom": 130}, "run_times": {"relaxation_and_ground_state": ["The learned potential PET-OMat, first guess at the structure, which DFT may not use (6 atoms): 6 s on 4 vCPUs (AMD EPYC).", "r²SCAN single point (6 atoms, 5×5×5 k-mesh, spin-polarised): 15 s on 4 vCPUs (AMD EPYC).", "r²SCAN relaxation (6 atoms, 8×8×8 k-mesh, spin-polarised, 6 steps): 17 s on 4 vCPUs (AMD EPYC).", "r²SCAN relaxation, 2 runs (12 atoms, 256 k-points, spin-polarised): 17 s (6 steps) and 44 s (8 steps) on 16 vCPUs (AMD EPYC).", "r²SCAN single point, 11 runs: from 5 s (6 atoms, 432 k-points, light settings) to 31 s (12 atoms, 216 k-points, spin-polarised, light settings) on 4 vCPUs (AMD EPYC), summing to 3.0 min.", "r²SCAN single point (12 atoms, 784 k-points, spin-polarised): 17 s on 16 vCPUs (AMD EPYC).", "r²SCAN single point with band energies (6 atoms, 11×11×11 k-mesh, bands at 108 k-points, spin-polarised): 28 s on 4 vCPUs (AMD EPYC).", "r²SCAN single point with density of states (6 atoms, 6×6×6 k-mesh, 12×12×12 k-mesh for the density of states, spin-polarised): 14 s on 4 vCPUs (AMD EPYC).", "r²SCAN+SOC single point with density of states (6 atoms, 6×6×6 k-mesh, 12×12×12 k-mesh for the density of states): 24 s on 16 vCPUs (AMD EPYC).", "Together these used 45 vCPU-minutes."]}}